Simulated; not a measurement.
{"formula": "SrBe2N2", "space_group": "I4/mcm", "property": "point defect", "of": {"defect": "interstitial Sr"}, "method": {"name": "r²SCAN supercell at one k-point, searched from several starting structures in PBEsol, corrected for its size, and set against HSE06's band edges", "program": "VASP 6.6.1, with our DFT code for the band edges and the permittivity, and pydefect 0.10.1 for the correction"}, "notes": ["Charges from +2 to −2 were calculated, in a supercell of 80 atoms whose images lie 10.9 Å apart. There, at one mean-value k-point, away from Γ, VASP relaxed twelve defect structures with PBEsol, and then, with r²SCAN, the best at each charge that the defect held. A relaxation stops, often at its first step in the second functional, once it is predicted to gain under 4 meV more in the first or 8 meV in the second, and that gain is counted. One that runs out of steps may have up to 50 meV left. The size correction (after Kumagai and Oba) uses a static permittivity of 10.3 to 15.2 by axis.", "N₂ is taken as no richer than at 1000 K and 1 bar, and all else is at 0 K.", "The remaining notes are on the crystal's structure and ground state.", "The gap in r²SCAN is typically 20 to 30% too narrow, by our tests."], "caution": "Some of these results are doubtful; see the notes after them.", "structure": {"cell": {"a": 5.598, "c": 7.564}, "sites": [["Sr", "4a", 0, 0, 0.25], ["Be", "8h", 0.127, 0.627, 0], ["N", "8h", 0.3321, 0.8321, 0]], "relaxed_in": "r²SCAN", "starting_structure": "a measured one from the Crystallography Open Database"}, "values": {"host_band_gap_eV": 3.06, "stable_charges": [2, 1, 0], "transition_levels": [{"charges": "+2/+1", "above_valence_band_eV": 2.5, "below_conduction_band_eV": 0.56}, {"charges": "+1/0", "above_valence_band_eV": 2.95, "below_conduction_band_eV": 0.12}], "formation_energy_with_fermi_level_at_valence_band_top_eV": {"+2": 0.84, "+1": 3.35, "0": 6.3, "-1": 9.79}, "formation_energy_with_fermi_level_in_mid_gap_eV": 3.91, "growth_for_these_energies": {"favours_the_defect": "most", "chemical_potentials_from_elements_at_0_K_eV": {"Sr": 0.0}, "in_equilibrium_with": ["elemental Sr"]}, "opposite_growth": {"chemical_potentials_from_elements_at_0_K_eV": {"Sr": -1.37}, "in_equilibrium_with": ["N₂ gas at 1000 K and 1 bar", "solid Be₃N₂ from the Materials Project"], "adds_to_formation_energy_eV": 1.37}, "unpaired_electrons": {"+2": 0, "+1": 1, "0": null}, "capture_of_a_carrier": {"charge_before": 1, "captures": "hole", "zero_phonon_line_eV": 2.5, "relaxation_energy_eV": 0.51, "mean_phonon_energy_meV": 54, "huang_rhys_factor": null, "classical_barrier_to_nonradiative_capture_eV": 1.94, "emission_peak_if_radiative_eV": 1.99, "emission_width_at_300_K_eV": 0.44}}, "ground_state": {"method": "r²SCAN", "program": "our DFT code", "energy_above_hull_meV_per_atom": 0, "magnetic_order": "none"}, "notes_on_the_results": {"notes": ["Aligned by the mean electrostatic potential, HSE06's valence-band top lies 0.67 eV below r²SCAN's, and its conduction-band bottom 0.07 eV above r²SCAN's, whose gap is 2.33 eV with the supercell's settings. Unless it is said below, a deep level stays put while those edges move, so its depth changes by that edge's shift.", "No negative state was found to be stable in the gap (though the crossing (0/−1) lies only 0.43 eV inside the conduction band).", "At a charge of +2, it has 4 Be at 2.47 Å, 4 N at 2.49 Å and 4 Sr at 3.02 Å. At a charge of +1, with one unpaired electron and 30% of the atoms' spin on one Sr, it has 4 Be at 2.44 to 2.58 Å, 4 N at 2.49 to 2.61 Å and 4 Sr at 2.89 to 3.17 Å. At a charge of 0, with two unpaired electrons and 38% of the atoms' spin on two Sr, it has 6 Be at 2.44 to 3.27 Å, 4 N at 2.52 to 2.62 Å and 4 Sr at 2.81 to 3.28 Å.", "At a charge of +1 the defect can capture a hole from the valence-band top, which frees 2.50 eV. The atoms then move, by 3.9 amu^½ Å in mass-weighted distance, and give 0.51 eV to phonons, so the emission peaks at 1.99 eV. Of that relaxation, 0.19 eV is the correction for the cell's size, mostly for the ions' polarisation beyond it. The motion and its forces are only those within the cell. By the forces that set off that motion, the phonons' mean energy is 54 meV, and so the Huang–Rhys factor is 9.4. That makes the band 0.39 eV wide at half its height in the cold, and 0.44 eV at 300 K. The two states' parabolas cross 1.9 eV up, which is the classical barrier to capture without light. Any error in HSE06's gap passes into these energies. Stiff modes rule the phonons' mean energy, and far softer ones the atoms' motion, so that Huang–Rhys factor can't be trusted. In our tests in GaN, this method's emission peaks were 0.15 to 0.9 eV too low.", "The spin isn't settled, since with no unpaired electrons the charge of 0 lies only about 0.01 eV higher than with two.", "With the Fermi level at the valence-band top, the formation energy is 13.52 eV at a charge of −2. By these runs that charge is never stable, and in a larger cell the defect may not keep it.", "At a charge of −1, where it isn't stable, the last carriers may be the band's own, which only so small a cell holds near the defect. Each charge's spin was chosen at a k-point that splits degenerate levels, and in PBEsol unless another came close there, so a higher one may be the true one. Only its likeliest places were calculated, so a lower one may have been missed. Only the nearest neighbours are listed, so longer bonds may be left out. HSE06 often makes so wide a gap too narrow, by a few tenths of an eV or, in the widest, by over 2 eV, so levels may lie further from one edge or both than is given, and one just inside the true gap may be missed. The edges' error also passes into the formation energies of charged states, and of those with a shallow or localised carrier."], "on_the_method": {"known_error": "This sort of defect wasn't checked systematically, but donors' levels deeper than 0.1 eV were 0.4 eV from measured ones on average, and anion vacancies' 0.6 eV; formation energies were 0.5 eV off for Schottky and Frenkel pairs, nearly all in halides, and a like calculation of neutral oxygen vacancies was 0.8 eV off."}}, "run_times": {"this_property": ["Our DFT code, r²SCAN single point (10 atoms, 75 k-points): 5 s on 4 vCPUs (Intel Xeon 6975P-C).", "Our DFT code, HSE06 single point with band energies (10 atoms, 75 k-points, bands at 6 k-points): 44 s on 16 vCPUs (AMD EPYC).", "Our DFT code, r²SCAN single point with band energies (10 atoms, 6×6×6 k-mesh, bands at 4 k-points): 7 s on 4 vCPUs (Intel Xeon 6975P-C).", "Our DFT code, r²SCAN DFPT Γ-point phonons, permittivity and Born charges with their ground state (10 atoms, 5×5×5 k-mesh, further k-points of its own for the field's response): 14 s on 16 vCPUs (AMD EPYC).", "pydefect, finite-size charge corrections, 15 runs: 2 to 3 s each on 4 vCPUs, summing to 31 s.", "Its runs, timed or not, include those on the perfect crystal, and any on an element, but not those behind its hull of competing phases."]}}